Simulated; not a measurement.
{"formula": "Pd5TlAs", "space_group": "P4/mmm", "property": "plasma frequency and Fermi velocity", "method": {"name": "r²SCAN", "program": "The DFT code and BoltzTraP2 26.3.1", "known_error": "In our tests on 28 metals, its plasma frequencies missed the measured ones by 13% in the median and were mostly too high, most of all in the magnets Fe and FeSn, at 1.7 and 2.6 times the measured."}, "notes": ["BoltzTraP2 interpolated the bands from 405 irreducible k-points. The sums over the Fermi surface are at 300 K, without spin–orbit coupling. The plasma frequency is Drude's, unscreened. All electrons are taken to have one mean free path λ, which isn't calculated. Correlations that make electrons heavier are left out."], "structure": {"cell": {"a": 4.03, "c": 7.114}, "sites": [["Pd", "1a", 0, 0, 0], ["Pd", "4i", 0, 0.5, 0.2928], ["Tl", "1c", 0.5, 0.5, 0], ["As", "1b", 0, 0, 0.5]], "relaxed_in": "r²SCAN", "starting_structure": "a calculated one from the Materials Project"}, "values": {"plasma_frequency_eV": 3.17, "rms_fermi_velocity_1e5_m_per_s": 6.51, "resistivity_times_mean_free_path_1e-16_ohm_m2": 34.0, "lowest_plasma_frequency_eV": 2.99, "highest_plasma_frequency_eV": 3.5, "resistivity_times_mean_free_path_along_best_axis_1e-16_ohm_m2": 26.1, "resistivity_times_mean_free_path_along_worst_axis_1e-16_ohm_m2": 40.0}, "ground_state": {"method": "r²SCAN", "program": "dft", "energy_above_hull_meV_per_atom": 0, "magnetic_order": "none"}, "notes_on_the_results": {"notes": ["The plasma frequency is 2.99 eV in the ab plane and 3.50 along c, with a root mean square of 3.17. On their own k-mesh, these sums have 0.15 states per eV and atom at the Fermi level.", "The resistivity times λ is 40.0 × 10⁻¹⁶ Ω m² in the ab plane and 26.1 along c, with a harmonic mean of 34.0."]}, "run_times": {"this_property": ["r²SCAN single point with band energies, 2 runs (7 atoms, 384 k-points): 13 s (bands at 175 k-points) and 14 s (bands at 75 k-points) on 4 vCPUs (AMD EPYC).", "r²SCAN single point with band energies, 3 runs (7 atoms, 384 k-points): from 10 s (bands at 320 k-points) to 11 s (bands at 405 k-points) on 16 vCPUs (AMD EPYC), summing to 32 s.", "BoltzTraP2, band interpolation and Boltzmann transport, 3 runs (7 atoms, 6 bands): from 9 s (175 irreducible k-points) to 11 s (75 irreducible k-points) on 4 vCPUs (AMD EPYC), summing to 29 s.", "Together these used 12 vCPU-minutes."]}}